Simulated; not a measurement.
{"formula": "CH4MoN2O4", "space_group": "P2/c", "property": "electric field gradients and quadrupole couplings", "method": {"name": "r²SCAN+rVV10", "program": "dft", "known_error": "In our tests on 74 crystals, 83 quadrupole couplings of various elements lay typically 10% from the measured ones, and within 25% four times in five, though small ones can be far off."}, "notes": ["The gradients are for atoms at rest. Vzz is the tensor's principal value of largest size. A coupling is the size of eQVzz/h, for the isotope's tabulated quadrupole moment Q (Stone, IAEA, INDC(NDS)-0833, 2021). A site's number counts its element's sites in the structure's order.", "Our tests had no ²H, and no ¹⁴N in a molecule. Where water or a CH₃, NH₃ or NH₄ group turns, a measured coupling is an average, and can be far smaller.", "The remaining notes are on the crystal's structure and ground state.", "The gap in r²SCAN+rVV10 is typically 20 to 30% too narrow, by our tests."], "caution": "Some of these results are doubtful; see the notes after them.", "values": {"sites": {"Mo1": {"Vzz_1e21_V_per_m2": 9.29, "asymmetry": 0.72, "isotope": "95Mo", "quadrupole_coupling_size_MHz": 4.94, "highest_NQR_line_MHz": 1.37}, "Mo2": {"Vzz_1e21_V_per_m2": 8.84, "asymmetry": 0.98, "isotope": "95Mo", "quadrupole_coupling_size_MHz": 4.7, "highest_NQR_line_MHz": 1.25}, "C1": {"Vzz_1e21_V_per_m2": 2.85, "asymmetry": 0.44}, "C2": {"Vzz_1e21_V_per_m2": 2.85, "asymmetry": 0.38}, "O1": {"Vzz_1e21_V_per_m2": 4.82, "asymmetry": 0.55, "isotope": "17O", "quadrupole_coupling_size_MHz": 2.98, "highest_NQR_line_MHz": 0.849}, "O2": {"Vzz_1e21_V_per_m2": 13.7, "asymmetry": 0.68, "isotope": "17O", "quadrupole_coupling_size_MHz": 8.46, "highest_NQR_line_MHz": 2.36}, "O3": {"Vzz_1e21_V_per_m2": 3.48, "asymmetry": 0.12, "isotope": "17O", "quadrupole_coupling_size_MHz": 2.15, "highest_NQR_line_MHz": 0.644}, "O4": {"Vzz_1e21_V_per_m2": 4.99, "asymmetry": 0.35, "isotope": "17O", "quadrupole_coupling_size_MHz": 3.09, "highest_NQR_line_MHz": 0.905}, "O5": {"Vzz_1e21_V_per_m2": 13.5, "asymmetry": 0.65, "isotope": "17O", "quadrupole_coupling_size_MHz": 8.36, "highest_NQR_line_MHz": 2.34}, "O6": {"Vzz_1e21_V_per_m2": 3.22, "asymmetry": 0.14, "isotope": "17O", "quadrupole_coupling_size_MHz": 1.99, "highest_NQR_line_MHz": 0.595}, "O7": {"Vzz_1e21_V_per_m2": 2.98, "asymmetry": 0.17, "isotope": "17O", "quadrupole_coupling_size_MHz": 1.84, "highest_NQR_line_MHz": 0.55}, "N1": {"Vzz_1e21_V_per_m2": -8.22, "asymmetry": 0.23, "Vzz_axis": "at 83° to the line to its nearest atom, an H", "isotope": "14N", "quadrupole_coupling_size_MHz": 4.06, "highest_NQR_line_MHz": 3.28}, "N2": {"Vzz_1e21_V_per_m2": -7.69, "asymmetry": 0.3, "Vzz_axis": "at 81° to the line to its nearest atom, an H", "isotope": "14N", "quadrupole_coupling_size_MHz": 3.8, "highest_NQR_line_MHz": 3.14}, "N3": {"Vzz_1e21_V_per_m2": -7.8, "asymmetry": 0.29, "Vzz_axis": "along a", "isotope": "14N", "quadrupole_coupling_size_MHz": 3.85, "highest_NQR_line_MHz": 3.17}, "H1": {"Vzz_1e21_V_per_m2": 3.68, "asymmetry": 0.15, "isotope": "2H", "quadrupole_coupling_size_MHz": 0.254, "highest_NQR_line_MHz": 0.2}, "H2": {"Vzz_1e21_V_per_m2": 3.54, "asymmetry": 0.18, "isotope": "2H", "quadrupole_coupling_size_MHz": 0.245, "highest_NQR_line_MHz": 0.194}, "H3": {"Vzz_1e21_V_per_m2": 3.42, "asymmetry": 0.17, "isotope": "2H", "quadrupole_coupling_size_MHz": 0.236, "highest_NQR_line_MHz": 0.187}, "H4": {"Vzz_1e21_V_per_m2": 3.55, "asymmetry": 0.14, "isotope": "2H", "quadrupole_coupling_size_MHz": 0.245, "highest_NQR_line_MHz": 0.192}, "H5": {"Vzz_1e21_V_per_m2": 3.43, "asymmetry": 0.16, "isotope": "2H", "quadrupole_coupling_size_MHz": 0.237, "highest_NQR_line_MHz": 0.187}, "H6": {"Vzz_1e21_V_per_m2": 3.57, "asymmetry": 0.17, "isotope": "2H", "quadrupole_coupling_size_MHz": 0.246, "highest_NQR_line_MHz": 0.196}}}, "structure": {"cell": {"a": 7.481, "b": 7.325, "c": 12.967, "beta": 91.51}, "sites": [["Mo", "2e", 0, 0.02, 0.25], ["Mo", "4g", 0.3292, 0.2542, 0.6602], ["C", "2f", 0.5, 0.1356, 0.25], ["C", "4g", 0.1742, 0.3098, 0.8997], ["O", "2f", 0.5, 0.6244, 0.25], ["O", "2f", 0.5, 0.9604, 0.25], ["O", "4g", 0.1274, 0.162, 0.3261], ["O", "4g", 0.1625, 0.0595, 0.6479], ["O", "4g", 0.1682, 0.2279, 0.8124], ["O", "4g", 0.205, 0.4433, 0.6263], ["O", "4g", 0.4473, 0.2077, 0.5526], ["N", "4g", 0.1439, 0.2181, 0.9862], ["N", "4g", 0.2111, 0.4874, 0.905], ["N", "4g", 0.4688, 0.2268, 0.1627], ["H", "4g", 0.1498, 0.0806, 0.9859], ["H", "4g", 0.1555, 0.2826, 0.0549], ["H", "4g", 0.2049, 0.4507, 0.4747], ["H", "4g", 0.1886, 0.4329, 0.3424], ["H", "4g", 0.4868, 0.1642, 0.0941], ["H", "4g", 0.4818, 0.3641, 0.1637]], "relaxed_in": "r²SCAN+rVV10", "starting_structure": "a measured one from the Crystallography Open Database"}, "ground_state": {"method": "r²SCAN+rVV10", "program": "dft", "energy_above_hull_meV_per_atom": 21, "magnetic_order": "none"}, "notes_on_the_results": {"notes": ["By Löwdin's projections, N1's p orbital along the axis of Vzz holds 1.67 electrons, and the two across it 1.28 each on average; N2's p orbital along the axis of Vzz holds 1.66 electrons, and the two across it 1.28 each on average; N3's p orbital along the axis of Vzz holds 1.66 electrons, and the two across it 1.28 each on average. These counts move charge from anions to cations, so they compare only between sites with like neighbours, and to about 0.03 electron. In our tests such counts followed large changes of a gradient, but not always those of about 10%.", "Where the asymmetry is near 1, Vzz's sign and axis say little."]}, "run_times": {"this_property": ["r²SCAN+rVV10 single point with electric field gradients (72 atoms, 60 k-points): 42 s on 16 vCPUs (AMD EPYC).", "r²SCAN+rVV10 single point (72 atoms, 60 k-points): 43 s on 16 vCPUs (AMD EPYC).", "Together these used 23 vCPU-minutes."]}}